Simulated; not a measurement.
{"formula": "BaSrPt", "space_group": "C2/m", "property": "orbital make-up of the electronic states", "method": {"name": "r²SCAN+rVV10, with Löwdin's projections of the states", "program": "our DFT code", "known_error": "In our tests on 61 crystals, our DFT code and VASP agreed within 0.05 eV on a centre and 1 point on a share nine times in ten, but another choice of orbitals often changes a share by 10 to 60% of itself, and typically moves a centre by 0.1 eV, or by 0.3 for an early metal's d and 0.7 for a metal's p."}, "notes": ["Our DFT code projects the states on free atoms' orbitals, made orthogonal by Löwdin's method, and our own script averages over energy, so counts and shares are approximate.", "A shell's centre is the mean energy of the middle 80% of its filled states, over all its element's atoms, and its marks are the means around their 10% and 90% points. Its count includes its share of the bonds, so a formally empty shell has one too.", "Energies are from the Fermi level, and states are counted down to −12 eV, or −17 for Ba 5p. A shell may have gaps between its marks, so its centre is a mean and needn't be a level. Weight in a distant band can pull a mark far out, and the centre too.", "Densities of states are of both spins, and are converged to about 5%, except beside narrow peaks and in dips. Those at the Fermi level are averaged over about 0.1 eV, so beside a steep edge they take in its tail.", "The rest of the states lies in shells that aren't named, such as most elements' outer s, or in no orbital, as between the atoms. Most metals' empty p shells aren't projected on, so their neighbours' counts and shares take in part of that weight.", "The empty d shells of Ba and Sr are projected on for the shares, and not for the counts.", "The d shells of Ba and Sr are wide enough to take in part of the neighbours' states, so their weight at the Fermi level can be too high.", "These states are calculated without spin–orbit coupling, which would split Ba 5p and Pt 5d."], "caution": "The crystal's structure or ground state is in some doubt; see the notes after the results.", "values": {"filled_shells": {"Ba 5p": {"electrons_per_atom": 6.0, "centre_eV": -14.02, "lower_mark_eV": -14.2, "upper_mark_eV": -13.9}, "Pt 5d": {"electrons_per_atom": 9.6, "centre_eV": -2.9, "lower_mark_eV": -3.2, "upper_mark_eV": -2.7}}, "states_at_the_fermi_level_per_eV_per_atom": 0.37, "mean_states_per_eV_per_atom_in_ranges_from_the_fermi_level": {"−1.5 to 0 eV": 0.42, "−0.3 to 0 eV": 0.38, "0 to 0.3 eV": 0.47, "0 to 1.5 eV": 0.94}, "shares_at_the_fermi_level_percent": {"Ba 5d": 38, "Sr 4d": 26, "Pt 5d": 3, "the rest": 33}, "states_at_the_fermi_level_per_eV_per_atom_of_its_element": {"Ba 5d": 0.43, "Sr 4d": 0.28, "Pt 5d": 0.036}}, "structure": {"cell": {"a": 16.457, "b": 4.435, "c": 7.704, "beta": 118.11}, "sites": [["Ba", "4i", 0.1324, 0, 0.3009], ["Sr", "4i", 0.3596, 0, 0.1946], ["Pt", "4i", 0.2504, 0, 0.7521]], "relaxed_in": "r²SCAN+rVV10", "starting_structure": "a calculated one from the Alexandria database"}, "ground_state": {"method": "r²SCAN+rVV10", "program": "our DFT code", "energy_above_hull_meV_per_atom": 32, "magnetic_order": "none"}, "notes_on_the_results": {"notes": ["Within 1.5 eV of the Fermi level the density of states, per eV and atom and averaged over about 0.1 eV, is highest (1.83) at +1.40 eV. Within 1.5 eV of the Fermi level it is lowest (0.10) at the lower end of that range.", "The remaining notes are on the crystal's structure and ground state.", "Learned potentials relaxed some other structures of this formula and put them higher, and DFT didn't calculate them, so one may still be lower."]}, "run_times": {"this_property": ["Our DFT code, r²SCAN+rVV10 single point with density of states, 2 runs (6 atoms, 405 k-points, 2,560-point k-mesh for the density of states): 67 to 75 s each on 16 vCPUs (Intel Xeon).", "Of these, the runs added for the analysis of the shells (methods run: r²SCAN+rVV10) used 18 vCPU-minutes.", "Of these, the runs added for the analysis of the Fermi level (methods run: r²SCAN+rVV10) used 20 vCPU-minutes.", "A calculation may also rest on runs that weren't added for it."]}}